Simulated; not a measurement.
{"formula": "Hf2Ni4AlSi3", "space_group": "P-4m2", "property": "Bader charges", "method": {"name": "r²SCAN, with Bader's analysis of the density", "program": "our DFT code", "known_error": "In our tests on over 100 crystals, our DFT code's and VASP's mean charges of an element differed by 0.01 e in the median, and by about 0.3 e at most, in perchlorates, where our DFT code's match a calculation with all the electrons."}, "notes": ["Sites are numbered by element in the order of the structure's list, and are given only where an element's atoms differ by 0.05 e or more.", "A Bader charge is not an oxidation state: in a salt it's usually smaller, and in an alloy it also counts how the atoms share the space.", "Our own script averages the atoms' charges, and gives any maximum of the density on a bond between two like atoms of a non-metal or metalloid to those atoms.", "Electrons between the atoms, as in an electride, count as an atom's unless the density has a maximum there.", "The values leave out spin–orbit coupling."], "values": {"mean_charges_e": {"Hf": 1.77, "Ni": -1.26, "Al": 1.97, "Si": -0.16}, "charges_of_unlike_sites_e": {"Ni1": -0.66, "Ni2": -0.65, "Ni3": -1.86, "Si1": -0.36, "Si2": -0.06}, "mean_basin_volumes_Å3": {"Hf": 13.6, "Ni": 15.2, "Al": 5.5, "Si": 14.1}}, "structure": {"cell": {"a": 3.744, "c": 9.678}, "sites": [["Hf", "2g", 0, 0.5, 0.2415], ["Ni", "1a", 0, 0, 0], ["Ni", "1b", 0.5, 0.5, 0], ["Ni", "2g", 0, 0.5, 0.6412], ["Al", "1c", 0.5, 0.5, 0.5], ["Si", "1d", 0, 0, 0.5], ["Si", "2g", 0, 0.5, 0.8661]], "relaxed_in": "r²SCAN", "starting_structure": "a calculated one from the Alexandria database"}, "ground_state": {"method": "r²SCAN", "program": "our DFT code", "energy_above_hull_meV_per_atom": 56, "magnetic_order": "none"}, "run_times": {"this_property": ["Our DFT code, r²SCAN single point with Bader charges (10 atoms, 845 k-points): 53 s on 4 vCPUs (AMD EPYC)."]}}